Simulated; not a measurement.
{"formula": "CaIrCuGe2", "space_group": "I-4m2", "property": "Bader charges", "method": {"name": "r²SCAN, with Bader's analysis of the density", "program": "our DFT code", "known_error": "In our tests on over 100 crystals, our DFT code's and VASP's mean charges of an element differed by 0.01 e in the median, and by about 0.3 e at most, in perchlorates, where our DFT code's match a calculation with all the electrons."}, "notes": ["A Bader charge is not an oxidation state: in a salt it's usually smaller, and in an alloy it also counts how the atoms share the space.", "Our own script averages the atoms' charges, and gives any maximum of the density on a bond between two like atoms of a non-metal or metalloid to those atoms.", "Electrons between the atoms, as in an electride, count as an atom's unless the density has a maximum there.", "The values leave out spin–orbit coupling."], "values": {"mean_charges_e": {"Ca": 1.42, "Ir": -1.06, "Cu": 0.0, "Ge": -0.18}, "mean_basin_volumes_Å3": {"Ca": 13.4, "Ir": 23.4, "Cu": 14.0, "Ge": 18.9}}, "structure": {"cell": {"a": 4.136, "c": 10.357}, "sites": [["Ca", "2a", 0, 0, 0], ["Ir", "2c", 0, 0.5, 0.25], ["Cu", "2d", 0, 0.5, 0.75], ["Ge", "4e", 0, 0, 0.3761]], "relaxed_in": "r²SCAN", "starting_structure": "a calculated one from the Alexandria database"}, "ground_state": {"method": "r²SCAN", "program": "our DFT code", "energy_above_hull_meV_per_atom": 76, "magnetic_order": "none"}, "run_times": {"this_property": ["Our DFT code, r²SCAN single point with Bader charges (5 atoms, 972 k-points): 12 s on 4 vCPUs (AMD EPYC)."]}}